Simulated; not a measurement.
{"series": "Ions by the loss of H from HfCpₙH2, in the gas", "what_changes": "the number of Cp ligands, n", "about": "These values are gathered from the members' own records, and the series may have further members that aren't given here. A pair of members is compared in the methods that have both. The methods disagree on it if two put it in opposite orders, each by more than any stated margin, and it's otherwise too close to tell if one is within that margin. Signs are counted likewise. A percentage is null where the mean size is within the margin. Agreement between methods doesn't show that they're right.", "quantities": [{"quantity": "the threshold at 0 K of dissociative attachment, with the electron on what is lost, in eV", "methods_and_checks": ["A threshold is the least energy that an electron has to bring for the parts at rest, with no barrier or resonance calculated, and a negative one means that the step gives out energy. Single points in PySCF, in a triple-zeta basis with diffuse functions (quadruple zeta for CCSD(T)), on ωB97X-D3(BJ) structures, with a shared spin–orbit shift and, unless the value is vertical, zero-point energy. A member may never have been made. Each ion has the lowest form that any start reached. Other isomers weren't searched for, and may lie lower. Thresholds of attachment aren't checked against measurements."], "members": [{"member": "e⁻ + HfH2 → HfH + H⁻", "note": "In ωB97M-V, HfH2 is a mixture of spins (⟨S²⟩ is 0.32, against 0.00 for a pure singlet), and no energy is corrected for that.", "ωB97M-V": 2.13, "PBE0-D3(BJ)": 2.33, "r²SCAN-D4": 2.3, "B2GP-PLYP-D3(BJ)": 2.31, "CCSD(T)": 2.11}, {"member": "e⁻ + HfCpH2 → HfCpH + H⁻", "note": "The methods disagree on the spin of HfCpH: the triplet is lower in r²SCAN-D4, by up to 0.05 eV. The relaxed HfCpH is taken as the singlet in every method. In ωB97M-V, HfCpH is a mixture of spins (⟨S²⟩ is 0.52, against 0.00 for a pure singlet), and no energy is corrected for that. Its own record has more doubts.", "ωB97M-V": 2.34, "PBE0-D3(BJ)": 2.47, "r²SCAN-D4": 2.47, "B2GP-PLYP-D3(BJ)": 2.59, "CCSD(T)": 2.4}, {"member": "e⁻ + HfCp2H2 → HfCp2H + H⁻", "ωB97M-V": 2.4, "PBE0-D3(BJ)": 2.42, "r²SCAN-D4": 2.37, "B2GP-PLYP-D3(BJ)": 2.59}], "agreement": {"margin": 0.05, "all methods": {"on_each_member's_sign": {"agree": 3, "disagree": 0}, "on_each_pair's_order": {"agree": 2, "disagree": 1}}, "PBE0-D3(BJ) against ωB97M-V": {"on_each_member's_sign": {"agree": 3, "disagree": 0}, "on_each_pair's_order": {"agree": 2, "disagree": 0, "too_close_to_tell": 1}, "mean_difference": 0.117, "mean_absolute_difference_as_percent_of_the_mean_size": 5.1, "mean_absolute_difference_in_changes_between_members_as_percent_of_their_mean_size": 66.7}, "r²SCAN-D4 against ωB97M-V": {"on_each_member's_sign": {"agree": 3, "disagree": 0}, "on_each_pair's_order": {"agree": 2, "disagree": 1}, "mean_difference": 0.09, "mean_absolute_difference_as_percent_of_the_mean_size": 4.8, "mean_absolute_difference_in_changes_between_members_as_percent_of_their_mean_size": 74.1}, "B2GP-PLYP-D3(BJ) against ωB97M-V": {"on_each_member's_sign": {"agree": 3, "disagree": 0}, "on_each_pair's_order": {"agree": 2, "disagree": 0, "too_close_to_tell": 1}, "mean_difference": 0.207, "mean_absolute_difference_as_percent_of_the_mean_size": 9.0, "mean_absolute_difference_in_changes_between_members_as_percent_of_their_mean_size": 25.9}, "CCSD(T) against ωB97M-V": {"on_each_member's_sign": {"agree": 2, "disagree": 0}, "on_each_pair's_order": {"agree": 1, "disagree": 0}, "mean_difference": 0.02, "mean_absolute_difference_as_percent_of_the_mean_size": 1.8, "mean_absolute_difference_in_changes_between_members_as_percent_of_their_mean_size": 38.1}}}, {"quantity": "the threshold at 0 K of dissociative ionisation, in eV", "methods_and_checks": ["A threshold is the least energy that an electron has to bring for the parts at rest, with no barrier or resonance calculated, and a negative one means that the step gives out energy. Single points in PySCF, in a triple-zeta basis with diffuse functions (quadruple zeta for CCSD(T)), on ωB97X-D3(BJ) structures, with a shared spin–orbit shift and, unless the value is vertical, zero-point energy. A member may never have been made. Each ion has the lowest form that any start reached. Other isomers weren't searched for, and may lie lower. The check that follows covers only the members that are marked as within it. On 16 measured thresholds of dissociative ionisation (of halomethanes, three hydrides and three carbonyls), ωB97M-V is off by a mean of 0.25 eV (2.1%), which passes the limit of 3% that was set beforehand, as do its trends."], "members": [{"member": "e⁻ + HfH2 → HfH⁺ + H + 2 e⁻", "note": "In ωB97M-V, HfH2 is a mixture of spins (⟨S²⟩ is 0.32, against 0.00 for a pure singlet), and no energy is corrected for that. In ωB97M-V, HfH⁺ is a mixture of spins (⟨S²⟩ is 0.50, against 0.00 for a pure singlet), and no energy is corrected for that.", "ωB97M-V": 9.66, "PBE0-D3(BJ)": 9.66, "r²SCAN-D4": 9.76, "B2GP-PLYP-D3(BJ)": 9.56, "CCSD(T)": 9.69}, {"member": "e⁻ + HfCpH2 → HfCpH⁺ + H + 2 e⁻", "ωB97M-V": 9.34, "PBE0-D3(BJ)": 9.15, "r²SCAN-D4": 9.27, "B2GP-PLYP-D3(BJ)": 9.23, "CCSD(T)": 9.37}, {"member": "e⁻ + HfCp2H2 → HfCp2H⁺ + H + 2 e⁻", "ωB97M-V": 8.81, "PBE0-D3(BJ)": 8.67, "r²SCAN-D4": 8.83, "B2GP-PLYP-D3(BJ)": 8.74}], "agreement": {"margin": 0.05, "all methods": {"on_each_member's_sign": {"agree": 3, "disagree": 0}, "on_each_pair's_order": {"agree": 3, "disagree": 0}}, "PBE0-D3(BJ) against ωB97M-V": {"on_each_member's_sign": {"agree": 3, "disagree": 0}, "on_each_pair's_order": {"agree": 3, "disagree": 0}, "mean_difference": -0.11, "mean_absolute_difference_as_percent_of_the_mean_size": 1.2, "mean_absolute_difference_in_changes_between_members_as_percent_of_their_mean_size": 22.4}, "r²SCAN-D4 against ωB97M-V": {"on_each_member's_sign": {"agree": 3, "disagree": 0}, "on_each_pair's_order": {"agree": 3, "disagree": 0}, "mean_difference": 0.0167, "mean_absolute_difference_as_percent_of_the_mean_size": 0.7, "mean_absolute_difference_in_changes_between_members_as_percent_of_their_mean_size": 20.0}, "B2GP-PLYP-D3(BJ) against ωB97M-V": {"on_each_member's_sign": {"agree": 3, "disagree": 0}, "on_each_pair's_order": {"agree": 3, "disagree": 0}, "mean_difference": -0.0933, "mean_absolute_difference_as_percent_of_the_mean_size": 1.0, "mean_absolute_difference_in_changes_between_members_as_percent_of_their_mean_size": 4.7}, "CCSD(T) against ωB97M-V": {"on_each_member's_sign": {"agree": 2, "disagree": 0}, "on_each_pair's_order": {"agree": 1, "disagree": 0}, "mean_difference": 0.03, "mean_absolute_difference_as_percent_of_the_mean_size": 0.3, "mean_absolute_difference_in_changes_between_members_as_percent_of_their_mean_size": 0.0}}}, {"quantity": "the threshold at 0 K of dissociative attachment, with the electron on what remains, in eV", "methods_and_checks": ["A threshold is the least energy that an electron has to bring for the parts at rest, with no barrier or resonance calculated, and a negative one means that the step gives out energy. Single points in PySCF, in a triple-zeta basis with diffuse functions (quadruple zeta for CCSD(T)), on ωB97X-D3(BJ) structures, with a shared spin–orbit shift and, unless the value is vertical, zero-point energy. A member may never have been made. Each ion has the lowest form that any start reached. Other isomers weren't searched for, and may lie lower. Thresholds of attachment aren't checked against measurements."], "members": [{"member": "e⁻ + HfH2 → HfH⁻ + H", "note": "In ωB97M-V, HfH2 is a mixture of spins (⟨S²⟩ is 0.32, against 0.00 for a pure singlet), and no energy is corrected for that.", "ωB97M-V": 2.67, "PBE0-D3(BJ)": 2.46, "r²SCAN-D4": 2.47, "B2GP-PLYP-D3(BJ)": 2.58, "CCSD(T)": 2.53}, {"member": "e⁻ + HfCpH2 → HfCpH⁻ + H", "note": "In the reference determinant of B2GP-PLYP-D3(BJ), HfCpH⁻ is a mixture of spins (⟨S²⟩ is 1.12, against 0.75 for a pure doublet), which makes B2GP-PLYP-D3(BJ) less sure.", "ωB97M-V": 2.8, "PBE0-D3(BJ)": 2.7, "r²SCAN-D4": 2.71, "B2GP-PLYP-D3(BJ)": 2.79, "CCSD(T)": 2.61}, {"member": "e⁻ + HfCp2H2 → HfCp2H⁻ + H", "note": "The methods disagree on the spin of HfCp2H⁻: the singlet is lower in B2GP-PLYP-D3(BJ), by up to 0.05 eV. The relaxed HfCp2H⁻ is taken as the triplet in every method.", "ωB97M-V": 3.06, "PBE0-D3(BJ)": 2.75, "r²SCAN-D4": 2.73, "B2GP-PLYP-D3(BJ)": 2.95}], "agreement": {"margin": 0.05, "all methods": {"on_each_member's_sign": {"agree": 3, "disagree": 0}, "on_each_pair's_order": {"agree": 2, "disagree": 0, "too_close_to_tell": 1}}, "PBE0-D3(BJ) against ωB97M-V": {"on_each_member's_sign": {"agree": 3, "disagree": 0}, "on_each_pair's_order": {"agree": 2, "disagree": 0, "too_close_to_tell": 1}, "mean_difference": -0.207, "mean_absolute_difference_as_percent_of_the_mean_size": 7.3, "mean_absolute_difference_in_changes_between_members_as_percent_of_their_mean_size": 53.8}, "r²SCAN-D4 against ωB97M-V": {"on_each_member's_sign": {"agree": 3, "disagree": 0}, "on_each_pair's_order": {"agree": 2, "disagree": 0, "too_close_to_tell": 1}, "mean_difference": -0.207, "mean_absolute_difference_as_percent_of_the_mean_size": 7.3, "mean_absolute_difference_in_changes_between_members_as_percent_of_their_mean_size": 61.5}, "B2GP-PLYP-D3(BJ) against ωB97M-V": {"on_each_member's_sign": {"agree": 3, "disagree": 0}, "on_each_pair's_order": {"agree": 3, "disagree": 0}, "mean_difference": -0.07, "mean_absolute_difference_as_percent_of_the_mean_size": 2.5, "mean_absolute_difference_in_changes_between_members_as_percent_of_their_mean_size": 25.6}, "CCSD(T) against ωB97M-V": {"on_each_member's_sign": {"agree": 2, "disagree": 0}, "on_each_pair's_order": {"agree": 1, "disagree": 0}, "mean_difference": -0.165, "mean_absolute_difference_as_percent_of_the_mean_size": 6.0, "mean_absolute_difference_in_changes_between_members_as_percent_of_their_mean_size": 38.5}}}]}